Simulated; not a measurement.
{"formula": "BaSr6Ca6", "space_group": "P6/mmm", "property": "orbital make-up of the electronic states", "method": {"name": "r²SCAN, with Löwdin's projections of the states", "program": "our DFT code", "known_error": "In our tests on 61 crystals, our DFT code and VASP agreed within 0.05 eV on a centre and 1 point on a share nine times in ten, but another choice of orbitals often changes a share by 10 to 60% of itself, and typically moves a centre by 0.1 eV, or by 0.3 for an early metal's d and 0.7 for a metal's p."}, "notes": ["Our DFT code projects the states on free atoms' orbitals, made orthogonal by Löwdin's method, and our own script averages over energy, so counts and shares are approximate."], "caution": "Some of these results are doubtful; see the notes after them.", "values": {"filled_shells": null, "shares_at_the_fermi_level_percent": null}, "structure": {"cell": {"a": 7.66, "c": 13.669}, "sites": [["Ba", "1a", 0, 0, 0], ["Sr", "2c", "1/3", "2/3", 0], ["Sr", "2d", "1/3", "2/3", 0.5], ["Sr", "2e", 0, 0, 0.3503], ["Ca", "6i", 0.5, 0, 0.2413]], "relaxed_in": "r²SCAN", "starting_structure": "a calculated one from the Alexandria database"}, "ground_state": {"method": "r²SCAN", "program": "our DFT code", "energy_above_hull_meV_per_atom": 67, "magnetic_order": "antiferromagnetic"}, "notes_on_the_results": {"notes": ["A run for this analysis departs from the ground state's: a moment differs by 0.20 μB. So one of the two isn't converged, or they are in different states. For that reason its figures, which follow, don't count as the crystal's values. Filled states per atom, of the shells that this analysis covers, with their centre, and in brackets their mean energies around the 10% and the 90% mark: Ba 5p, 6.0 electrons at −14.88 eV (−14.92 to −14.80). Energies are from the Fermi level, and states are counted down to −17 eV. A shell may have gaps between its marks, and a little weight in a distant band can pull either one far out.", "A run for this analysis departs from the ground state's: a moment differs by 0.20 μB. So one of the two isn't converged, or they are in different states. For that reason its figures, which follow, don't count as the crystal's values. States at the Fermi level, per eV and per atom of each element: Ba 5d 0.938, Sr 4d 1.153 and Ca 3d 0.755. So the states there are 6% Ba 5d, 42% Sr 4d, 27% Ca 3d and 25% in other orbitals. The d shells of Ba, Sr and Ca are wide enough to take in part of their neighbours' states, so their shares can be too high. All the states, of both spins, per eV and atom: 1.269 at the Fermi level. Below it they average 1.082 over 0.3 eV and 0.830 over 1.5 eV, and above it 1.523 and 1.852. Within 1.5 eV of the Fermi level, and averaged over about 0.1 eV, that density is highest (2.40) at the upper end of that range. It is lowest (0.59) at the lower end of that range.", "The remaining notes are on the crystal's structure and ground state.", "DFT often gives a metal weak moments that the real one lacks, so this one's may not be real.", "In its magnetic order, a distortion strains the crystal by up to 0.5% and shifts atoms by up to 0.02 Å, which is averaged out in the structure that is given."]}, "run_times": {"this_property": ["Our DFT code, r²SCAN single point with density of states, 4 runs (26 atoms, 5×5×5 k-mesh, 9×9×9 k-mesh for the density of states, spin-polarised): 12 to 14 min each on 16 vCPUs (AMD EPYC), summing to 51 min.", "Our DFT code, r²SCAN single point with density of states, 4 runs (26 atoms, 8×8×8 k-mesh, 9×9×9 k-mesh for the density of states, spin-polarised): 29 to 32 min each on 32 vCPUs (AMD EPYC), summing to 2.0 h.", "Together these used 79 vCPU-hours.", "Of these, the runs added for the analysis of the shells (methods run: r²SCAN) used 37 vCPU-hours.", "Of these, the runs added for the analysis of the Fermi level (methods run: r²SCAN) used 42 vCPU-hours.", "A calculation may also rest on runs that weren't added for it."]}}